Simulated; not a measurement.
{"conductor": "Ru2Si (space group Pnma)", "space_group": "Pnma (62)", "shape": "a free-standing (010) film", "atoms_in_the_bare_cut's_repeat": "Ru4Si2", "nominal_thickness_nm_at_r²SCAN's_lattice": 0.2, "series": ["The (010) films of Ru2Si (space group Pnma)"], "about": "The ballistic conductance counts the channels that are open along the current, with the atoms at rest. It's the most that this perfect periodic structure could pass, with ideal contacts, and isn't a resistivity: a real line conducts far less once it's longer than a mean free path, and roughness can scatter its surface's states most.", "method": "Plane-wave PAW DFT in VASP, in r²SCAN, PBEsol and RPBE, at 450 eV, with the datasets Si and Ru_pv, about 15 Å of vacuum and no dipole correction. The structure is r²SCAN's, and in PBEsol and RPBE it's scaled evenly to that method's own bulk volume, without being relaxed again. The self-consistent run, which gives the work function, has a Gaussian smearing of 0.06 eV, and k-points that span 60 Å or more. In its fixed potential we took the bands and their slopes at 1134 k-points in r²SCAN, on a mesh that is 3 times as fine near the Fermi level. Our own script then continued each level linearly across its cell of that mesh, found the chemical potential at 300 K, and averaged the number of open channels over the electrons' energies. The bulk's values are calculated likewise, along the same direction. The nominal thickness is that of a layer that holds the conductor's atoms at the bulk's mean volume for an atom. The excess energy is at 0 K, over as much of the bulk crystal as its atoms make. 1 fΩ m² is 10⁻¹⁵ Ω m², and one quantum is 77.5 µS.", "structure_found_by": "It's a flat cut through the crystal. It keeps r²SCAN's bulk lattice along its plane, in the shortest repeat. PBEsol relaxed all its atoms, both as cut and from a shaken start with no symmetry. The shaken one ended 0.327 eV lower, and r²SCAN then relaxed that. Longer repeats and other packings weren't searched, so it needn't be the lowest form, and a real film might reconstruct or break up. r²SCAN's relaxation has 0.1 eV of smearing, and k-points that span 40 Å or more. With those it also tried a start with parallel moments and one with mixed signs. The cell is 1.157 eV lower with moments, so it was relaxed again with them, and the other methods start from those. Each method's final run also started from larger moments, whose state is taken, with no further relaxation, if it's over 3 meV lower. Another magnetic order may be lower still.", "tests": "Our sums gave free electrons' exact conductance within 1% in one, two and three dimensions, but they can miscount at a node or a small gap, usually upwards, unless the mesh there is very fine. Several metals' bulk conductances are within about 1% of those that a second code, our DFT code, gave by another method, and CoSi's and CuAl2's within 3%. A finer mesh moved most tested bulks' by at most about 1%. In seven films, of Cu, Ru, Mo, NiAl, MoP, CoSi and NbAs, a cutoff of 600 eV, 5 Å more vacuum, denser k-points or a finer mesh for the bands moved r²SCAN's conductance by at most 1.1%, its excess energy by 0.4% and its work function by 0.03 eV (0.7%). ", "lab_check": "The conductance hasn't been checked against measurements. The work functions missed our check, on 24 clean faces of ten elements, in films of 1.5 nm or more, against Derry, Kern and Worth's recommended values (as arXiv:1902.07811 quotes them). On average r²SCAN's were 0.28 eV (5.9%) off, PBEsol's 0.20 eV (4.2%) and RPBE's 0.41 eV (8.7%), mostly too low, where our mark was 5%. Their changes between faces were 38 to 43% off, against a mark of 35%, though about 89% had the right sign.", "doubts": ["Some of these results are doubtful; see the notes after them."], "results": {"r²SCAN": {"ballistic_conductance_along": {"[100]": {"in_quanta_of_2e2_over_h_per_nm_of_width": 2.71, "per_area_of_the_cross_section_per_fOhm_m2": 1.05, "the_bulk's_per_fOhm_m2": 0.501, "over_the_bulk's": 2.09, "quanta_with_the_chemical_potential_shifted_by_eV": {"-0.2": 3.07, "-0.1": 2.52, "+0.1": 3.24, "+0.2": 3.34}, "percent_in_the_up_spin": 38, "conductivity_over_the_bulk's_if_all_states_had_one_lifetime": 6.34}, "[001]": {"in_quanta_of_2e2_over_h_per_nm_of_width": 1.14, "per_area_of_the_cross_section_per_fOhm_m2": 0.44, "the_bulk's_per_fOhm_m2": 0.542, "over_the_bulk's": 0.812, "quanta_with_the_chemical_potential_shifted_by_eV": {"-0.2": 1.37, "-0.1": 1.14, "+0.1": 1.46, "+0.2": 2.08}, "percent_in_the_up_spin": 33, "conductivity_over_the_bulk's_if_all_states_had_one_lifetime": 0.998}}, "density_of_states_at_the_chemical_potential_per_eV_and_atom_of_the_conductor": 0.653, "the_bulk's_density_of_states": 0.721, "work_function_eV": 4.7, "excess_energy_eV_per_atom": 1.906, "excess_energy_per_nominal_surface_J_m2": 2.35, "moments_in_the_atoms'_spheres_muB": {"least": -0.11, "most": 1.93, "sum": 6.94}}, "PBEsol": {"lengths_scaled_by": 0.9958, "ballistic_conductance_along": {"[100]": {"in_quanta_of_2e2_over_h_per_nm_of_width": 3.43, "per_area_of_the_cross_section_per_fOhm_m2": 1.33, "the_bulk's_per_fOhm_m2": 0.515, "over_the_bulk's": 2.58, "quanta_with_the_chemical_potential_shifted_by_eV": {"-0.2": 4.61, "-0.1": 4.35, "+0.1": 3.05, "+0.2": 3.41}, "percent_in_the_up_spin": 46, "conductivity_over_the_bulk's_if_all_states_had_one_lifetime": 5.37}, "[001]": {"in_quanta_of_2e2_over_h_per_nm_of_width": 1.81, "per_area_of_the_cross_section_per_fOhm_m2": 0.704, "the_bulk's_per_fOhm_m2": 0.547, "over_the_bulk's": 1.29, "quanta_with_the_chemical_potential_shifted_by_eV": {"-0.2": 2.22, "-0.1": 2.32, "+0.1": 1.3, "+0.2": 2.04}, "percent_in_the_up_spin": 54, "conductivity_over_the_bulk's_if_all_states_had_one_lifetime": 1.17}}, "density_of_states_at_the_chemical_potential_per_eV_and_atom_of_the_conductor": 1.07, "the_bulk's_density_of_states": 0.737, "work_function_eV": 5.23, "excess_energy_eV_per_atom": 2.209, "excess_energy_per_nominal_surface_J_m2": 2.75, "moments_in_the_atoms'_spheres_muB": {"least": -0.06, "most": 1.5, "sum": 5.23}}, "RPBE": {"lengths_scaled_by": 1.0103, "ballistic_conductance_along": {"[100]": {"in_quanta_of_2e2_over_h_per_nm_of_width": 3.54, "per_area_of_the_cross_section_per_fOhm_m2": 1.35, "the_bulk's_per_fOhm_m2": 0.5, "over_the_bulk's": 2.71, "quanta_with_the_chemical_potential_shifted_by_eV": {"-0.2": 4.26, "-0.1": 4.26, "+0.1": 2.64, "+0.2": 2.88}, "percent_in_the_up_spin": 31, "conductivity_over_the_bulk's_if_all_states_had_one_lifetime": 5.79}, "[001]": {"in_quanta_of_2e2_over_h_per_nm_of_width": 1.42, "per_area_of_the_cross_section_per_fOhm_m2": 0.545, "the_bulk's_per_fOhm_m2": 0.533, "over_the_bulk's": 1.02, "quanta_with_the_chemical_potential_shifted_by_eV": {"-0.2": 2.49, "-0.1": 1.83, "+0.1": 0.803, "+0.2": 1.13}, "percent_in_the_up_spin": 19, "conductivity_over_the_bulk's_if_all_states_had_one_lifetime": 0.813}}, "density_of_states_at_the_chemical_potential_per_eV_and_atom_of_the_conductor": 1.08, "the_bulk's_density_of_states": 0.802, "work_function_eV": 4.87, "excess_energy_eV_per_atom": 1.761, "excess_energy_per_nominal_surface_J_m2": 2.13, "moments_in_the_atoms'_spheres_muB": {"least": -0.08, "most": 1.58, "sum": 6.08}}, "PBEsol+SOC": {"no_result": "It's magnetic in PBEsol, and we added spin–orbit coupling only where there are no moments."}}, "agreement_on_the_conductance_per_area": {"[100]": {"range_across_methods_as_percent_of_their_mean": 25, "it_is": "above the bulk's in every method"}, "[001]": {"range_across_methods_as_percent_of_their_mean": 47, "it_is": "above the bulk's in some methods, and below it in others"}}, "inside_the_film": {"about": "In r²SCAN. The shares of the conductance along [100] weigh each state by its projections on the atoms' spheres, which favour d orbitals.", "layers": 1, "percent_of_the_conductance_by_layer_from_the_top": [["Ru4Si2", 100.0]]}, "structure_in_r²SCAN": {"repeat_A": [[5.2693, 0.0, 0.0], [0.0, 7.3983, 0.0]], "currents'_directions": {"[100]": [1.0, 0.0, 0.0], "[001]": [0.0, -1.0, 0.0]}, "atoms_A": [["Ru", 4.165, -0.841, 7.464], ["Ru", 6.801, 4.546, 7.464], ["Ru", 8.118, 1.853, 7.464], ["Ru", 5.483, 1.853, 7.464], ["Si", 6.799, -0.383, 7.464], ["Si", 4.165, -3.309, 7.464]], "their_moments_muB": [1.64, 1.64, 1.92, 1.92, -0.12, -0.12]}, "notes_on_the_results": {"doubts": ["It has moments in r²SCAN, unlike the bulk in these runs. r²SCAN tends to overestimate a metal's moments, so they may be too large or spurious."]}, "run_times": ["r²SCAN relaxation of a bulk crystal, in VASP, 2 runs (12 atoms): 245 to 677 s each on 16 vCPUs (AMD EPYC).", "r²SCAN bands of a bulk crystal, in VASP (12 atoms): 1,125 s on 32 vCPUs (AMD EPYC).", "PBEsol relaxation of a bulk crystal, in VASP, which ended unfinished (12 atoms): 530 s on 16 vCPUs (Intel Xeon).", "PBEsol relaxation of a bulk crystal, in VASP (12 atoms): 168 s on 16 vCPUs (AMD EPYC).", "PBEsol bands of a bulk crystal, in VASP (12 atoms): 835 s on 32 vCPUs (AMD EPYC).", "RPBE relaxation of a bulk crystal, in VASP, 2 runs (12 atoms): 125 to 547 s each on 16 vCPUs (AMD EPYC, Intel Xeon).", "RPBE bands of a bulk crystal, in VASP (12 atoms): 898 s on 32 vCPUs (Intel Xeon).", "PBEsol bands with spin–orbit coupling of a bulk crystal, in VASP (12 atoms): 3,852 s on 32 vCPUs (AMD EPYC).", "PBEsol relaxation of a film, in VASP, 2 runs (6 atoms): 142 to 816 s each on 16 vCPUs (AMD EPYC).", "r²SCAN relaxation of a film, in VASP, 2 runs (6 atoms): 454 to 2,144 s each on 16 vCPUs (AMD EPYC, Intel Xeon).", "r²SCAN single point of a film, in VASP, 3 runs (6 atoms): 494 to 2,367 s each on 16 vCPUs (AMD EPYC, Intel Xeon).", "r²SCAN relaxation of a film, in VASP, which ended unfinished, 3 runs (6 atoms): 1,891 to 5,295 s each on 16 vCPUs (AMD EPYC, Intel Xeon).", "r²SCAN bands of a film, in VASP (6 atoms): 19,482 s on 16 vCPUs (AMD EPYC).", "r²SCAN single point of a bulk crystal, in VASP (12 atoms): 787 s on 16 vCPUs (AMD EPYC).", "PBEsol bands of a film, in VASP (6 atoms): 6,377 s on 16 vCPUs (Intel Xeon).", "PBEsol single point of a film, in VASP (6 atoms): 585 s on 16 vCPUs (Intel Xeon).", "PBEsol single point of a bulk crystal, in VASP (12 atoms): 567 s on 16 vCPUs (Intel Xeon).", "RPBE bands of a film, in VASP (6 atoms): 6,845 s on 16 vCPUs (AMD EPYC).", "RPBE single point of a film, in VASP (6 atoms): 525 s on 16 vCPUs (AMD EPYC).", "RPBE single point of a bulk crystal, in VASP (12 atoms): 359 s on 16 vCPUs (AMD EPYC)."]}